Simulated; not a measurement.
{"formula": "Fr2NaGdCl6", "space_group": "Fm-3m", "property": "relaxed structure and formation energy", "method": {"name": "r²SCAN+rVV10", "program": "dft", "known_error": "On compounds with a large volume per atom in our tests, it missed measured formation enthalpies by 0.06 eV per atom and volumes by 1.7% on average."}, "notes": ["DFT took every step of the relaxation. No distortion of lower symmetry was looked for, except any that an order of spins or orbitals brings, so the crystal may be unstable against one.", "The values with spin–orbit coupling rest on a further run, with no atom moved and the spins started along c. All the others leave it out.", "The hull is built from a list of measured and predicted phases of these elements, in the same method. Most of those were relaxed by a learned potential and then loosely by DFT, which in a few left the potential's cell as it was.", "Our list of phases has no other structure of this formula, so none was compared.", "Nearly all the compounds of Fr from which the hull is built are copies of like elements' compounds, so a missing competing phase is likelier than usual.", "Francium has no stable isotope, so this crystal is radioactive.", "The gap of a halide in r²SCAN+rVV10 is typically 25 to 35% too narrow, by our tests.", "With spin–orbit coupling a gap in r²SCAN+rVV10 is usually too narrow, so it needn't be nearer the real one than the gap without.", "r²SCAN+rVV10 can choose the wrong magnetic order, or give one to a crystal that really has none."], "caution": "Some of these results are doubtful; see the notes after them.", "values": {"formation_energy_eV_per_atom": -2.499, "energy_above_hull_meV_per_atom": 0, "band_gap_eV": 4.41, "gap_is_direct": true, "least_direct_gap_eV": 4.41, "density_g_per_cm3": 4.49, "volume_Å3_per_atom": 31.05, "magnetic_order": "ferromagnetic", "kind_of_order_is_decided_in_this_method": false, "net_moment_μB_per_formula_unit": 7.0, "formation_energy_with_spin_orbit_eV_per_atom": -2.499, "band_gap_with_spin_orbit_eV": 4.24, "dimensions_of_bonding": 3, "is_polar": false, "nearest_neighbours_Å": {"Gd–Cl": 2.65, "Na–Cl": 2.72, "Fr–Cl": 3.8}, "neighbours": {"Fr": "12 Cl at 3.80 Å [FrCl₁₂ cuboctahedron]", "Na": "6 Cl at 2.72 Å [NaCl₆ octahedron]", "Gd": "6 Cl at 2.65 Å [GdCl₆ octahedron]", "Cl": "1 Gd at 2.65 Å, 1 Na at 2.72 Å and 4 Fr at 3.80 Å"}, "lowest_mixture_of_other_formulas": [{"formula": "Fr2GdCl5", "space_group": "Pnma", "share_of_atoms": 0.8, "formation_energy_eV_per_atom": -2.547, "structure_is_by_analogy": true}, {"formula": "NaCl", "space_group": "Fm-3m", "share_of_atoms": 0.2, "formation_energy_eV_per_atom": -2.147, "structure_is_from": "the Materials Project"}], "energy_above_that_mixture_meV_per_atom": -33}, "structure": {"cell": {"a": 10.749}, "sites": [["Fr", "8c", 0.25, 0.25, 0.25], ["Na", "4a", 0, 0, 0], ["Gd", "4b", 0.5, 0.5, 0.5], ["Cl", "24e", 0.2532, 0, 0]], "relaxed_in": "r²SCAN+rVV10", "before_relaxation": {"source": "a guess, made by putting other elements into another crystal's structure, with its cell estimated from like compounds, by learned potentials and a fit to DFT's volumes", "space_group": "Fm-3m", "cell": {"a": 10.906}, "sites": [["Fr", "8c", 0.25, 0.25, 0.25], ["Na", "4a", 0, 0, 0], ["Gd", "4b", 0.5, 0.5, 0.5], ["Cl", "24e", 0.2535, 0, 0]]}}, "notes_on_the_results": {"notes": ["Through its 6 Cl, Na shares corners with 6 Gd. Through its 6 Cl, Gd shares corners with 6 Na. That count leaves out Fr.", "The formation energy is relative to bcc Fr (a calculated form, as the solid has never been made), bcc Na, ferromagnetic hcp Gd and Cl₂ molecules.", "The relaxed crystal is itself among the listed phases, one built by analogy with a form of Cs₂NaGdCl₆.", "The magnetic order is undecided, since the lowest states are too close to rank with confidence. The spins lie 7.6 Å or more apart and hardly couple, so they would be paramagnetic at all but the lowest temperatures.", "The band gap is direct, at Γ. Both edges of the gap belong to the minority spin."]}, "run_times": {"relaxation_and_ground_state": ["r²SCAN+rVV10 single point, 7 runs (spin-polarised): from 59 s (10 atoms, 3×3×3 k-mesh, light settings) to 1.9 min (10 atoms, 128 k-points) on 4 vCPUs (Intel Xeon), summing to 10 min.", "r²SCAN+rVV10 single point (20 atoms, 64 k-points, spin-polarised): 24 s on 16 vCPUs (AMD EPYC).", "r²SCAN+rVV10 relaxation (10 atoms, 3×3×3 k-mesh, spin-polarised, 5 steps): 2.5 min on 4 vCPUs (Intel Xeon).", "r²SCAN+rVV10 single point with band energies (10 atoms, 128 k-points, bands at 20 k-points, spin-polarised): 26 s on 16 vCPUs (Intel Xeon).", "r²SCAN+rVV10 single point with band energies, 2 runs (10 atoms, spin-polarised): 33 s (3×3×3 k-mesh, bands at 6 k-points) and 86 s (128 k-points, bands at 2 k-points) on 4 vCPUs.", "r²SCAN+rVV10+SOC single point with band energies, 2 runs (10 atoms, 3×3×3 k-mesh): 64 s (bands at 6 k-points) and 3.3 min (with a search for the band edges over many further k-points) on 16 vCPUs.", "Together these used 2.4 vCPU-hours."]}}